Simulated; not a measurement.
{"material": "amorphous Hf₀.₈Si₀.₂O₂ on GaAs", "family": "amorphous insulators on silicon, germanium and other cubic channels", "design": {"channel": "GaAs", "host": "Hf", "guest": "Si", "share": 0.2, "nitrogen": 0}, "what": "one cell of amorphous Hf₀.₈Si₀.₂O₂", "formula": "Hf28O70Si7", "method": "Quenched from the melt with the learned potential PET-MAD, which also gave the vibrations, and relaxed with its cell in r²SCAN (our DFT code). The gap with vibrations is from one snapshot, so its difference from the gap at rest is noisy. A gap is at Γ. It passes over one filled level for every 20 anions, and up to as many empty ones that are spread over fewer than ten atoms. The optical permittivity is from r²SCAN in VASP.", "check_against_measurements": {"summary": "This method failed its check, against internal photoemission from one group on 12 channels and photoemission from seven groups on silicon. Between channels, a change in the insulator's conduction edge over the channel's valence edge was 0.68 eV off (root mean square), where 0.5 was allowed and predicting no change gives 0.70. A change of insulator was 0.69 eV off for electrons, against 0.64, and 0.87 for holes, against 0.92. Without silica, both were about twice as far off as predicting no change. Against internal photoemission, the conduction edges of insulators other than silica lay 0.5 eV too low on silicon, on average, and 0.5 eV too high on germanium. Barriers for holes were 0.7 eV too high on average, and Al₂O₃'s and HfO₂'s on silicon 0.9 to 2.3 eV too high. Nine of the alloy channels weren't compared, SiGe among them. The channel's gap, which the barrier for electrons subtracts, is unchecked, as are the density, the permittivity and the bonds.", "properties": {}}, "caveats": ["By our own rule, a cell is partly crystallised if its cations' strongest Bragg peak is over half a perfect crystal's. Glassy ones have 0.15 to 0.4 of it, and some lie between.", "The hybrid's gaps of these glasses can miss those of real films by about 2 eV either way. Silica's is 9.9 eV against a measured 8.9 (Afanas'ev and Stesmans, 2000)."], "quench_ps": 13.8, "partly_crystallised": false, "density_g_cm3": 7.441, "optical_permittivity_zz": 3.623, "gap_ev": {"r2scan": 4.862, "hse06": 5.953, "dielectric_dependent_pbe0": 6.958, "dielectric_dependent_pbe0_with_vibrations": 6.646}, "cations": {"Hf": {"anions_around": 6.071, "median_bond_angstrom": 2.095}, "Si": {"anions_around": 4.0, "median_bond_angstrom": 1.623}}, "largest_force_left_ev_angstrom": 0.027, "structure_from_learned_potential": {"lattice_angstrom": [[11.261, 0.0, 0.0], [0.0, 11.261, 0.0], [0.0, 0.0, 11.261]], "sites_fractional": [["O", 0.5769, 0.0116, 0.849], ["O", 0.533, 0.0012, 0.2689], ["O", 0.9693, 0.2355, 0.7158], ["O", 0.3411, 0.3363, 0.484], ["O", 0.5335, 0.9239, 0.4945], ["O", 0.3165, 0.6256, 0.3987], ["O", 0.6456, 0.1233, 0.0966], ["Si", 0.6068, 0.9862, 0.3904], ["Hf", 0.7235, 0.0222, 0.9719], ["O", 0.9045, 0.2917, 0.3637], ["Hf", 0.2451, 0.9386, 0.7577], ["O", 0.1548, 0.6107, 0.5671], ["O", 0.6438, 0.3449, 0.4585], ["Si", 0.0632, 0.5171, 0.6182], ["Si", 0.6241, 0.4621, 0.3798], ["O", 0.5666, 0.5382, 0.8215], ["Hf", 0.8103, 0.8843, 0.5245], ["O", 0.6558, 0.118, 0.4215], ["O", 0.9384, 0.0029, 0.5855], ["O", 0.3608, 0.5343, 0.1445], ["Hf", 0.1538, 0.2535, 0.7536], ["Hf", 0.2045, 0.792, 0.0129], ["Hf", 0.7148, 0.7815, 0.1645], ["O", 0.6569, 0.4291, 0.2373], ["O", 0.3803, 0.806, 0.0869], ["O", 0.3249, 0.2646, 0.7364], ["Hf", 0.2324, 0.9636, 0.2736], ["O", 0.9521, 0.4876, 0.5227], ["O", 0.6951, 0.7751, 0.6062], ["O", 0.8586, 0.6903, 0.8464], ["Hf", 0.8822, 0.6193, 0.4022], ["O", 0.748, 0.6409, 0.0705], ["O", 0.1157, 0.3822, 0.6219], ["O", 0.2619, 0.0557, 0.4328], ["Si", 0.5261, 0.4189, 0.8952], ["O", 0.9159, 0.7485, 0.5148], ["Hf", 0.3904, 0.6945, 0.2353], ["O", 0.1028, 0.1559, 0.9038], ["O", 0.2375, 0.1422, 0.2312], ["Hf", 0.4502, 0.9324, 0.9764], ["O", 0.8682, 0.4567, 0.9179], ["O", 0.1069, 0.8708, 0.8632], ["O", 0.1917, 0.9648, 0.092], ["Si", 0.8782, 0.5528, 0.8075], ["Hf", 0.9978, 0.3523, 0.2265], ["Hf", 0.2317, 0.4588, 0.0119], ["Hf", 0.9515, 0.302, 0.5285], ["O", 0.3404, 0.8213, 0.8686], ["O", 0.4071, 0.9889, 0.6882], ["O", 0.7279, 0.906, 0.3653], ["Si", 0.6553, 0.219, 0.523], ["O", 0.3256, 0.8324, 0.3411], ["Hf", 0.5649, 0.9067, 0.6668], ["Hf", 0.3688, 0.5036, 0.5168], ["O", 0.5643, 0.7206, 0.2344], ["O", 0.8333, 0.9013, 0.0509], ["O", 0.7162, 0.0013, 0.6369], ["O", 0.863, 0.3191, 0.0952], ["O", 0.8678, 0.7319, 0.2573], ["O", 0.715, 0.5664, 0.4186], ["O", 0.3215, 0.3095, 0.0695], ["O", 0.8259, 0.1665, 0.8954], ["Hf", 0.1133, 0.0109, 0.5256], ["Hf", 0.9328, 0.8318, 0.9117], ["O", 0.1429, 0.363, 0.3227], ["O", 0.0265, 0.7451, 0.0364], ["O", 0.5212, 0.7457, 0.7443], ["O", 0.4825, 0.4792, 0.344], ["O", 0.3268, 0.0602, 0.89], ["O", 0.2406, 0.6279, 0.9366], ["Hf", 0.6371, 0.6158, 0.6674], ["Si", 0.5263, 0.1127, 0.1763], ["O", 0.3412, 0.5694, 0.6825], ["O", 0.895, 0.5091, 0.2316], ["O", 0.3888, 0.4639, 0.9066], ["O", 0.7813, 0.5244, 0.7053], ["O", 0.5467, 0.2867, 0.8517], ["O", 0.0881, 0.4915, 0.115], ["Hf", 0.7633, 0.4686, 0.095], ["O", 0.1944, 0.7201, 0.1817], ["O", 0.0613, 0.6414, 0.3564], ["Hf", 0.2367, 0.2348, 0.3905], ["O", 0.1222, 0.3769, 0.8905], ["Hf", 0.3919, 0.6342, 0.8267], ["O", 0.0853, 0.1889, 0.4858], ["O", 0.0699, 0.242, 0.0986], ["O", 0.009, 0.5506, 0.7459], ["O", 0.538, 0.5322, 0.5557], ["O", 0.1639, 0.0789, 0.686], ["Hf", 0.4736, 0.3976, 0.1751], ["Hf", 0.1836, 0.7392, 0.4448], ["Hf", 0.0264, 0.6463, 0.1816], ["Hf", 0.8477, 0.1012, 0.7198], ["O", 0.8369, 0.9548, 0.8264], ["Hf", 0.4565, 0.1595, 0.7637], ["O", 0.0983, 0.9006, 0.3737], ["O", 0.5566, 0.1905, 0.6219], ["O", 0.5869, 0.4257, 0.029], ["O", 0.4173, 0.0675, 0.0903], ["O", 0.611, 0.8855, 0.0393], ["Hf", 0.9642, 0.2789, 0.9506], ["O", 0.7888, 0.2249, 0.5862], ["Hf", 0.2266, 0.1464, 0.0466], ["O", 0.4852, 0.2337, 0.2402], ["O", 0.1931, 0.8596, 0.5963]]}, "structure_after_r2scan": {"lattice_angstrom": [[11.19, -0.198, 0.046], [-0.198, 11.203, -0.215], [0.046, -0.215, 11.248]], "sites_fractional": [["O", 0.5799, 0.0102, 0.8497], ["O", 0.5243, 0.0035, 0.2692], ["O", 0.9714, 0.2337, 0.7171], ["O", 0.3364, 0.3395, 0.4902], ["O", 0.5364, 0.9149, 0.4899], ["O", 0.3245, 0.6338, 0.3964], ["O", 0.6485, 0.1242, 0.1024], ["Si", 0.6033, 0.9826, 0.385], ["Hf", 0.7251, 0.0205, 0.9739], ["O", 0.9091, 0.292, 0.3654], ["Hf", 0.2423, 0.9369, 0.7548], ["O", 0.166, 0.6081, 0.5615], ["O", 0.641, 0.3407, 0.462], ["Si", 0.0689, 0.5214, 0.6206], ["Si", 0.6222, 0.4563, 0.3853], ["O", 0.5713, 0.5398, 0.8255], ["Hf", 0.807, 0.8824, 0.5128], ["O", 0.661, 0.1132, 0.4215], ["O", 0.9363, 0.0038, 0.5786], ["O", 0.3592, 0.5371, 0.1518], ["Hf", 0.1575, 0.2562, 0.7517], ["Hf", 0.1971, 0.7899, 0.0051], ["Hf", 0.7219, 0.7881, 0.1697], ["O", 0.656, 0.4275, 0.2412], ["O", 0.3776, 0.8059, 0.0833], ["O", 0.3303, 0.2644, 0.7404], ["Hf", 0.226, 0.9561, 0.2639], ["O", 0.9578, 0.4892, 0.5244], ["O", 0.6933, 0.7723, 0.5982], ["O", 0.8407, 0.6863, 0.8397], ["Hf", 0.8853, 0.6138, 0.4087], ["O", 0.7614, 0.6418, 0.0788], ["O", 0.1156, 0.3863, 0.627], ["O", 0.261, 0.0567, 0.4257], ["Si", 0.5281, 0.4219, 0.8984], ["O", 0.9161, 0.7521, 0.518], ["Hf", 0.3925, 0.7042, 0.2325], ["O", 0.1046, 0.158, 0.8996], ["O", 0.2277, 0.1364, 0.2265], ["Hf", 0.4507, 0.9305, 0.973], ["O", 0.8699, 0.4572, 0.9154], ["O", 0.1015, 0.865, 0.8573], ["O", 0.1901, 0.9639, 0.0792], ["Si", 0.8754, 0.5489, 0.8044], ["Hf", 0.001, 0.3567, 0.2278], ["Hf", 0.2322, 0.4594, 0.0189], ["Hf", 0.9527, 0.302, 0.5311], ["O", 0.3348, 0.8199, 0.8642], ["O", 0.4082, 0.9818, 0.6867], ["O", 0.7232, 0.9039, 0.3491], ["Si", 0.6564, 0.2166, 0.525], ["O", 0.3265, 0.8402, 0.3401], ["Hf", 0.5648, 0.9011, 0.6649], ["Hf", 0.3623, 0.5103, 0.517], ["O", 0.5663, 0.7224, 0.2311], ["O", 0.8358, 0.9027, 0.0518], ["O", 0.7167, 0.9976, 0.6333], ["O", 0.8654, 0.3232, 0.0943], ["O", 0.8683, 0.7363, 0.2691], ["O", 0.7151, 0.5625, 0.4302], ["O", 0.3235, 0.3103, 0.0715], ["O", 0.8258, 0.1654, 0.896], ["Hf", 0.1144, 0.0118, 0.5222], ["Hf", 0.9274, 0.8274, 0.9078], ["O", 0.1506, 0.3632, 0.319], ["O", 0.0188, 0.7354, 0.0264], ["O", 0.5278, 0.7444, 0.7504], ["O", 0.481, 0.4741, 0.3517], ["O", 0.3287, 0.0606, 0.8872], ["O", 0.2435, 0.6236, 0.9439], ["Hf", 0.6451, 0.6139, 0.67], ["Si", 0.525, 0.1146, 0.1786], ["O", 0.336, 0.5655, 0.6906], ["O", 0.8922, 0.5101, 0.2383], ["O", 0.3905, 0.4633, 0.9113], ["O", 0.7823, 0.5095, 0.6993], ["O", 0.5511, 0.2884, 0.8543], ["O", 0.0873, 0.4986, 0.1208], ["Hf", 0.7641, 0.4682, 0.0995], ["O", 0.1823, 0.7446, 0.1836], ["O", 0.0626, 0.6389, 0.3552], ["Hf", 0.2375, 0.2345, 0.3871], ["O", 0.1241, 0.3807, 0.8897], ["Hf", 0.3958, 0.6324, 0.8313], ["O", 0.0872, 0.19, 0.487], ["O", 0.0713, 0.2471, 0.0958], ["O", 0.0106, 0.5628, 0.7466], ["O", 0.5319, 0.5342, 0.5652], ["O", 0.1672, 0.0775, 0.6849], ["Hf", 0.4698, 0.3997, 0.1786], ["Hf", 0.1874, 0.7416, 0.4408], ["Hf", 0.0176, 0.6549, 0.1821], ["Hf", 0.8473, 0.0983, 0.7191], ["O", 0.8375, 0.9514, 0.8254], ["Hf", 0.4567, 0.158, 0.7663], ["O", 0.0943, 0.8966, 0.3715], ["O", 0.5571, 0.1836, 0.6226], ["O", 0.5857, 0.432, 0.0338], ["O", 0.4179, 0.0679, 0.0878], ["O", 0.6104, 0.8847, 0.039], ["Hf", 0.9656, 0.2822, 0.9483], ["O", 0.7895, 0.2251, 0.5891], ["Hf", 0.2251, 0.1458, 0.0438], ["O", 0.4806, 0.2361, 0.2433], ["O", 0.1901, 0.86, 0.5913]]}, "run_times": ["r²SCAN and HSE06 on the channel's crystal in our DFT code (8 atoms): 46 s on 16 vCPUs (Intel Xeon).", "melt, quench and vibrations of the glass with PET-MAD, 6 runs (105 atoms): 2,193 to 2,435 s each on 4 vCPUs (AMD EPYC).", "r²SCAN relaxation of the glass in our DFT code, 6 runs (105 atoms): 224 to 977 s each on 16 vCPUs (AMD EPYC, Intel Xeon).", "levels of the glass in our DFT code, once with HSE06 and twice with dielectric-dependent PBE0, 6 runs (105 atoms): 405 to 776 s each on 16 vCPUs (AMD EPYC, Intel Xeon).", "melt and quench of the insulator on the channel with PET-MAD, 10 runs (235 atoms): 507 to 1,144 s each on 16 vCPUs (AMD EPYC, Intel Xeon).", "r²SCAN relaxation of the stack in our DFT code, 10 runs (235 atoms): 318 to 927 s each on 16 vCPUs (AMD EPYC, Intel Xeon)."]}